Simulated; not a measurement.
{"formula": "SrCu2BSe4", "space_group": "I-42m", "property": "relaxed structure and formation energy", "method": {"name": "r²SCAN", "program": "dft", "known_error": "On compounds other than oxides and halides in our tests, it missed measured formation enthalpies by 0.06 eV per atom and volumes by 1.6% on average. Its competing phases and elements may have used any of our builds. Put on one zero, their energies agreed within 0.13 meV per atom in nine of ten, but about one magnetic run in fifty ended in another state."}, "notes": ["A learned potential took the relaxation's first steps, and DFT finished it. No distortion of lower symmetry was looked for, except any that an order of spins or orbitals brings, so the crystal may be unstable against one.", "The hull is built from a list of measured and predicted phases of these elements, in the same method. Most of those were relaxed by a learned potential and then loosely by DFT, which in a few left the potential's cell as it was.", "In our tests the cohesive energies of 22 transition metals missed by 0.4 eV per atom on average, and a compound carries its elements' errors in proportion.", "The states at the Fermi level are averaged over about 0.1 eV.", "Our list of phases has no other structure of this formula, so none was compared."], "structure": {"cell": {"a": 6.426, "c": 7.892}, "sites": [["Sr", "2a", 0, 0, 0], ["Cu", "4d", 0, 0.5, 0.25], ["B", "2b", 0, 0, 0.5], ["Se", "8i", 0.1864, 0.1864, 0.3518]], "relaxed_in": "r²SCAN", "before_relaxation": {"source": "a calculated one from the Alexandria database", "space_group": "I-42m", "cell": {"a": 6.463, "c": 7.981}, "sites": [["Sr", "2a", 0, 0, 0], ["Cu", "4d", 0, 0.5, 0.25], ["B", "2b", 0, 0, 0.5], ["Se", "8i", 0.1858, 0.1858, 0.3523]]}}, "values": {"formation_energy_eV_per_atom": -0.72, "energy_above_hull_meV_per_atom": 43, "cohesive_energy_eV_per_atom": 3.96, "band_gap_eV": 0.0, "states_at_fermi_level_per_eV_per_atom": 0.52, "unenhanced_sommerfeld_coefficient_mJ_per_K2_per_mol_of_atoms": 1.22, "density_g_per_cm3": 5.52, "volume_Å3_per_atom": 20.37, "magnetic_order": "none", "dimensions_of_bonding": 3, "is_polar": false, "nearest_neighbours_Å": {"B–Se": 2.06, "Cu–Se": 2.48, "Sr–Se": 3.08}, "neighbours": {"Sr": "8 Se (4 at 3.08 and 4 at 3.25 Å) [SrSe₈ triangular dodecahedron]", "Cu": "4 Se at 2.48 Å [CuSe₄, with angles of 96 and 142°]", "B": "4 Se at 2.06 Å", "Se": "1 B at 2.06 Å, 2 Cu at 2.48 Å and 2 Sr at 3.08 and 3.25 Å"}, "shortest_distances_of_other_pairs_Å": {"Sr–Cu": 3.77, "Cu–Cu": 3.95}, "lowest_mixture_of_other_formulas": [{"formula": "Cu3BSe4", "space_group": "I-42m", "share_of_atoms": 0.667, "formation_energy_eV_per_atom": -0.224, "structure_is_from": "Alexandria"}, {"formula": "SrSe", "space_group": "Fm-3m", "share_of_atoms": 0.25, "formation_energy_eV_per_atom": -2.376, "structure_is_from": "the Materials Project"}, {"formula": "BSe", "space_group": "C2/m", "share_of_atoms": 0.083, "formation_energy_eV_per_atom": -0.238, "structure_is_from": "our own calculations"}], "energy_above_that_mixture_meV_per_atom": 43}, "notes_on_the_results": {"notes": ["Through its 8 Se, Sr shares edges with 8 Cu and 2 B, and corners with 8 Sr and 4 B. Through its 4 Se, Cu shares edges with 4 Sr, and corners with 4 Cu (Cu–Se–Cu 133°) and 4 B. Through its 4 Se, B shares edges with 2 Sr, and corners with 4 Sr and 8 Cu.", "The formation energy is relative to fcc Sr (ferromagnetic in r²SCAN, unlike the real metal; the moments lower that metal by about 8 meV per Sr atom), fcc Cu, α-rhombohedral B and trigonal Se.", "No lower state came from starting with parallel or opposed spins. The first, coarse run had moments, which died in the relaxation."]}, "run_times": {"relaxation_and_ground_state": ["The learned potential PET-MAD, first guess at the structure, which DFT may not use (8 atoms): 15 s on 4 vCPUs (AMD EPYC).", "r²SCAN single point, 9 runs: from 8 s (8 atoms, 192 k-points, light settings) to 34 s (16 atoms, 96 k-points, spin-polarised, light settings) on 4 vCPUs, summing to 2.9 min.", "r²SCAN single point, 2 runs (16 atoms, 96 k-points, spin-polarised, light settings): 15 to 17 s each on 16 vCPUs (AMD EPYC).", "r²SCAN relaxation, 2 runs (8 atoms, 6×6×6 k-mesh, spin-polarised, 5 steps): 13 to 14 s each on 16 vCPUs (AMD EPYC).", "r²SCAN single point with band energies (8 atoms, 7×7×7 k-mesh, bands at 145 k-points): 10 s on 16 vCPUs (AMD EPYC).", "Together these used 31 vCPU-minutes."]}}